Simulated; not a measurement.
{"formula": "SrBiO3", "space_group": "P2_1/c", "property": "point defect", "of": {"defect": "interstitial H"}, "method": {"name": "HSE06 supercell at one k-point, with the atoms held where r²SCAN left them after a search in PBEsol, and corrected for its size", "program": "VASP 6.6.1, with our DFT code for the band gap and the permittivities, and pydefect 0.10.1 for the correction", "known_error": "This sort of defect wasn't checked systematically, but donors' levels deeper than 0.1 eV were 0.3 eV from measured ones on average, and anion vacancies' 0.5 eV."}, "notes": ["Charges from +1 to −1 were calculated, in a supercell of 80 atoms whose images lie 11.9 Å apart. There, at one mean-value k-point, away from Γ, VASP relaxed twelve defect structures with PBEsol, and then, with r²SCAN, the best at each charge that the defect held. A relaxation stops, often at its first step in the second functional, once it is predicted to gain under 4 meV more in the first or 8 meV in the second, and that gain is counted. One that runs out of steps may have up to 50 meV left. The size correction (after Kumagai and Oba) uses a static permittivity of 26 to 37 by axis.", "Only its likeliest places were calculated, so a lower one may have been missed. Only the nearest neighbours are listed, so longer bonds may be left out.", "The remaining notes are on the crystal's structure and ground state.", "With spin–orbit coupling a gap in r²SCAN is usually too narrow, so it needn't be nearer the real one than the gap without."], "caution": "Some of these results are doubtful; see the notes after them.", "values": {"host_band_gap_eV": 1.19, "stable_charges": null, "transition_levels": [{"charges": "+1/-1", "above_valence_band_eV": null, "below_conduction_band_eV": null}]}, "structure": {"cell": {"a": 5.947, "b": 6.128, "c": 10.363, "beta": 124.94}, "sites": [["Sr", "4e", 0.2366, 0.0502, 0.7507], ["Bi", "2a", 0, 0, 0], ["Bi", "2d", 0.5, 0, 0.5], ["O", "4e", 0.1298, 0.2154, 0.4413], ["O", "4e", 0.2345, 0.6932, 0.4476], ["O", "4e", 0.3419, 0.0417, 0.2376]], "relaxed_in": "r²SCAN", "starting_structure": "a measured one from the Crystallography Open Database"}, "ground_state": {"method": "r²SCAN", "program": "our DFT code", "energy_above_hull_meV_per_atom": 0, "magnetic_order": "none"}, "notes_on_the_results": {"notes": ["VASP then ran HSE06 on two of the defect's structures and on the perfect cell, with the atoms held. Those are the states that were stable in r²SCAN or might become so, and the hybrid hasn't tested any other charge. The valence-band top is the perfect cell's highest level, moved by r²SCAN's step from its k-point to the true top, and the gap of 1.2 eV is HSE06's by our DFT code. These values leave out spin–orbit coupling, which narrows the ground state's gap by 0.10 eV.", "As the Fermi level rises through the gap, the defect's charge seems to go from +1 to −1. (+1/−1) isn't settled: at a charge of 0, not every starting structure settled in the search for a distortion that traps its electron. Whatever that state's energy, the charges +1 and −1 cross 0.81 eV above the valence-band top and 0.38 eV below the conduction-band bottom, so the donor level is at least that deep. The charge of −1 may not be stable at all, since the state at a charge of 0 may lie lower.", "Counting from the valence-band top, the study from r²SCAN's energies, in the same gap, has (+1/−1) unsettled at 0.86 eV.", "At a charge of +1, it has 1 O at 1.01 Å. At a charge of −1, it has 1 O at 1.01 Å, and one O atom has moved 0.8 Å towards it.", "Not every starting structure settled in the search for a distortion that traps an electron at a charge of +1, so a lower state at a charge of 0 may have been missed.", "The remaining notes are on the crystal's structure and ground state.", "Learned potentials relaxed some other structures of this formula and put them higher, and DFT didn't calculate them, so one may still be lower.", "At its size, the gap in r²SCAN is typically 20 to 40% too narrow, by our tests, and can be under half the real one."]}, "run_times": {"this_property": ["Our DFT code, r²SCAN single point (20 atoms, 126 k-points): 7 s on 16 vCPUs (AMD EPYC).", "Our DFT code, HSE06 single point with band energies (20 atoms, 60 k-points, bands at 6 k-points): 3.0 min on 16 vCPUs (AMD EPYC).", "Our DFT code, r²SCAN single point with band energies (20 atoms, 75 k-points, bands at 4 k-points): 14 s on 4 vCPUs (AMD EPYC).", "Our DFT code, r²SCAN DFPT Γ-point phonons, permittivity and Born charges with their ground state (20 atoms, 72 k-points, further k-points of its own for the field's response): 92 s on 16 vCPUs (AMD EPYC).", "pydefect, finite-size charge corrections, 14 runs: 2 to 4 s each on 4 vCPUs (AMD EPYC), summing to 43 s.", "Its runs, timed or not, include those on the perfect crystal, and the semilocal search for the defect's structures."]}}